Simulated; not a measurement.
{"formula": "In3PO4", "space_group": "P6_3", "property": "second-order optical susceptibility", "method": {"name": "r²SCAN perturbation theory to third order, for the electrons at low frequency with the ions held", "program": "The DFT code, with our own scripts for the figures over directions", "known_error": "In our tests on CdTe, ZnGeP₂, GaAs and ZnO, whose gaps in r²SCAN are under 1.5 eV, the largest entries were 1.2, 1.2, 1.35 and 3.2 times those measured with infrared light (ZnO's by Zu et al., arXiv:2304.14532), and a smaller entry was far rougher."}, "notes": ["The response has local fields but no excitons, and keeps r²SCAN's own gap, which is about 1.1 eV on its k-mesh, though a mesh can miss the band edges.", "d is half of χ⁽²⁾, in Voigt's notation with x along a and z along c. Symmetry, and Kleinman's at low frequency, gives the entries that aren't listed, and all change sign in the inverted crystal.", "A powder's d is Kurtz and Perry's root mean square over orientations, which ignores phase matching. The largest d is a size, without its sign.", "The remaining notes are on the crystal's structure and ground state.", "The gap of an oxide of Zn, Cd, In or tetravalent Sn in r²SCAN is often half the real one."], "values": {"powder_d_pm_per_V": 15.7, "largest_d_with_pump_and_harmonic_polarised_alike_pm_per_V": 33.9, "light_polarised_for_that_d": "along c", "d_pm_per_V": {"d33": -33.9, "d31": -3.31}, "refractive_indices_for_light_polarised": {"across c": 2.427, "along c": 2.912}, "miller_ratio_pm_per_V": 0.082}, "structure": {"cell": {"a": 8.324, "c": 4.835}, "sites": [["In", "6c", 0.0871, 0.351, 0], ["P", "2b", "1/3", "2/3", 0.5107], ["O", "2b", "1/3", "2/3", 0.1896], ["O", "6c", 0.1319, 0.5513, 0.6177]], "relaxed_in": "r²SCAN", "starting_structure": "a calculated one, made by putting other elements into a structure from the Materials Project or the Crystallography Open Database and relaxing it with the learned potential PET-OMat"}, "ground_state": {"method": "r²SCAN", "program": "dft", "energy_above_hull_meV_per_atom": 51, "magnetic_order": "none"}, "notes_on_the_results": {"notes": ["Miller's ratio is the powder's d over the cube of the mean linear susceptibility. The run bounds its own numerical error at 0.13 pm/V in an entry of d."]}, "run_times": {"this_property": ["r²SCAN DFPT Raman tensors and χ⁽²⁾ with their ground state (16 atoms, 45 k-points, 360-point k-mesh for the density and further k-points of its own for the field's response): 4.2 min on 16 vCPUs (AMD EPYC)."]}}